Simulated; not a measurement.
{"series": "On fluorinated rutile SnO₂(110), with 9.3 F per nm², a compound of Al hands one Cl to one Sn atom, and leaves with one of the surface's halogen atoms", "what_changes": "the ligands that stay", "about": "These values are gathered from the members' own records, and the series may have further members that aren't given here. A pair of members is compared in the methods that have both. The methods disagree on it if two put it in opposite orders, each by more than any stated margin, and it's otherwise too close to tell if one is within that margin. Signs are counted likewise. A percentage is null where the mean size is within the margin. Agreement between methods doesn't show that they're right.", "quantities": [{"quantity": "the reaction energy, in eV", "methods_and_checks": ["A model of a step in thermal atomic layer etching. Materials and reagents are varied systematically, so this pair needn't be a known or workable etch. A star marks what is bound to the surface. Each gas is the one written molecule, though some would condense or form dimers, as those of Al and Ga do strongly. Plane-wave PAW DFT on slabs in the DFT code, with no zero-point terms. A learned potential proposed the structures, r²SCAN+rVV10 converged them, and any other method is a single point on those. This sort missed our check against the temperatures at which chlorosilanes begin to exchange Cl for F on fluoride powders, which tests only an order. Over 14 cases, the path's highest point over the free reagent in r²SCAN+rVV10 put 16 of 22 like pairs (73%) in the measured order, where the mark was 75% and chance gives 50%. No other reagent or sort of surface was tested. Si(CH₃)₄, which doesn't react, lay above SiCl₄ on 5 of the 5 fluorides that have both values, where the mark was 5 of 6. No single step's measured barrier was found. RPBE has no dispersion term, so can put a state that dispersion binds, as it does a large adsorbed molecule, far too high. The methods' agreement is therefore also counted without it. A search with twice the effort and another seed led DFT to a highest saddle or a product over 0.1 eV lower in 8 of 28 repeated cases (by up to 1.19 eV), and to another sort of outcome in 3. On bare oxides alone, it found a lower one in 4 of 7. "], "members": [{"member": "AlCl(CH₃)₂", "note": "F* + AlCl(CH₃)₂ → Cl* + AlF(CH₃)₂. The gap all but closes on the way. Its own record lists a doubt.", "r²SCAN+rVV10": -0.44, "HSE06-D3(BJ)": -0.53, "rev-vdW-DF2": -0.5, "RPBE": -0.29}, {"member": "AlCl₂(CH₃)", "note": "F* + AlCl₂(CH₃) → Cl* + AlFCl(CH₃). The surface after is in the lowest form that was found with the ligand on that atom, and not the path's own. Its own record lists a doubt.", "r²SCAN+rVV10": -0.46, "rev-vdW-DF2": -0.51, "RPBE": -0.31, "HSE06-D3(BJ)": -0.55, "ωB97M-V": -0.53}], "agreement": {"margin": 0.03, "all methods but RPBE": {"on_each_member's_sign": {"agree": 2, "disagree": 0}, "on_each_pair's_order": {"agree": 0, "disagree": 0, "too_close_to_tell": 1}}, "all methods": {"on_each_member's_sign": {"agree": 2, "disagree": 0}, "on_each_pair's_order": {"agree": 0, "disagree": 0, "too_close_to_tell": 1}}, "HSE06-D3(BJ) against r²SCAN+rVV10": {"on_each_member's_sign": {"agree": 2, "disagree": 0}, "on_each_pair's_order": {"agree": 0, "disagree": 0, "too_close_to_tell": 1}, "mean_difference": -0.09, "mean_absolute_difference_as_percent_of_the_mean_size": 20.0, "mean_absolute_difference_in_changes_between_members_as_percent_of_their_mean_size": null}, "rev-vdW-DF2 against r²SCAN+rVV10": {"on_each_member's_sign": {"agree": 2, "disagree": 0}, "on_each_pair's_order": {"agree": 0, "disagree": 0, "too_close_to_tell": 1}, "mean_difference": -0.055, "mean_absolute_difference_as_percent_of_the_mean_size": 12.2, "mean_absolute_difference_in_changes_between_members_as_percent_of_their_mean_size": null}, "RPBE against r²SCAN+rVV10": {"on_each_member's_sign": {"agree": 2, "disagree": 0}, "on_each_pair's_order": {"agree": 0, "disagree": 0, "too_close_to_tell": 1}, "mean_difference": 0.15, "mean_absolute_difference_as_percent_of_the_mean_size": 33.3, "mean_absolute_difference_in_changes_between_members_as_percent_of_their_mean_size": null}}}]}